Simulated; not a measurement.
{"formula": "CdInVCl6", "space_group": "C2", "property": "band gap", "method": {"name": "HSE06, without phonons or spin–orbit coupling", "program": "dft", "known_error": "In our tests on 44 magnetic insulators of 3d metals, HSE06 missed the measured gap, mostly an edge of absorption, by 0.7 eV on average, and was usually too wide."}, "notes": ["The least direct gap is taken within one spin.", "HSE06 can hold up moments and open a false gap in a compound that is really a metal, as many with one d electron or a mixed valence are.", "HSE06 with spin–orbit coupling isn't set up here for magnets.", "Spin–orbit coupling, which is left out, may change this gap.", "Coordinates of k are in the reciprocal axes of the conventional cell.", "The remaining notes are on the crystal's structure and ground state.", "r²SCAN+U+rVV10 can choose the wrong magnetic order, or give one to a crystal that really has none.", "With a U, an order of the d orbitals can distort a crystal far more than it really does."], "caution": "The crystal's structure or ground state is in some doubt; see the notes after the results.", "structure": {"cell": {"a": 6.575, "b": 11.37, "c": 6.536, "beta": 90.84}, "sites": [["Cd", "2a", 0, 0, 0], ["In", "2b", 0, 0.3318, 0.5], ["V", "2a", 0, 0.6646, 0], ["Cl", "4c", 0.1223, 0.8205, 0.2196], ["Cl", "4c", 0.1687, 0.5273, 0.2183], ["Cl", "4c", 0.2042, 0.1542, 0.2152]], "relaxed_in": "r²SCAN+U+rVV10 (U = 1 eV on V)", "starting_structure": "a calculated one from the Alexandria database"}, "values": {"band_gap_eV": 1.52, "gap_type": "indirect", "valence_top_at": "zone-boundary point k = (0, 0, 0.5)", "conduction_bottom_at": "zone-boundary point k = (0, 1, 0.5)", "least_direct_gap_eV": 1.67, "least_direct_gap_at": "zone-boundary point k = (0, 0, 0.5)", "band_gap_with_spin_orbit_eV": null, "sizes_of_the_largest_moments_within_atomic_spheres_μB": {"V": 1.76}}, "ground_state": {"method": "r²SCAN+U+rVV10", "program": "dft", "energy_above_hull_meV_per_atom": 105, "band_gap_eV": 0.58, "magnetic_order": "ferromagnetic", "kind_of_order_is_decided_in_this_method": false}, "notes_on_the_results": {"notes": ["Both edges belong to the majority spin.", "The remaining notes are on the crystal's structure and ground state.", "The crystal's relaxation began in space group P312 with 9 atoms in the primitive cell, and didn't keep that symmetry.", "The magnetic order is undecided, since the lowest states are too close to rank with confidence.", "The gap depends on the order: in r²SCAN+U+rVV10 and on the same k-points, another state, with opposed spins and no net moment, has a gap that is 0.10 eV wider."]}, "run_times": {"this_property": ["HSE06 single point with band energies (9 atoms, 36 k-points, bands at 4 k-points, spin-polarised): 52 s on 16 vCPUs (Intel Xeon)."]}}